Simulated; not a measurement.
{"formula": "K2NpW3O12", "space_group": "R-3m", "property": "magnetic ordering temperature, exchange couplings and magnons", "method": {"name": "r²SCAN+U (U = 1 eV on Np and 3 eV on W) fit to collinear orders' energies, with a classical Monte Carlo", "program": "The DFT code and UppASD 6.0.2", "known_error": "Our tests had too few crystals with such spins to give its error."}, "notes": ["The couplings are from the energies of collinear orders, with the relaxed crystal held. 6 runs were made, in cells of up to 36 atoms. The k-meshes have 18 to 25 points.", "The Curie–Weiss temperature is much rougher than an ordering temperature, and can have the wrong sign where couplings compete.", "With the same couplings, quantum spins S would have mean-field and Curie–Weiss temperatures (S + 1)/S times as large as these classical ones.", "With a U the couplings and magnons may still be too strong. Classical spins order too low, which can hide that in the temperature.", "The remaining notes are on the crystal's structure and ground state.", "The ground state's moments on neptunium are the spins alone, without the orbital moments that spin–orbit coupling brings. The real moments on neptunium, and their order, may be quite different, or they may vanish.", "With spin–orbit coupling a gap in r²SCAN+U is usually too narrow, so it needn't be nearer the real one than the gap without.", "r²SCAN+U can choose the wrong magnetic order, or give one to a crystal that really has none."], "caution": "Some of these results are doubtful; see the notes after them.", "structure": {"cell": {"a": 7.383, "c": 18.81}, "sites": [["K", "6c", 0, 0, 0.3373], ["Np", "3a", 0, 0, 0], ["W", "9d", 0.5, 0, 0.5], ["O", "18h", 0.1204, 0.8796, 0.1788], ["O", "18h", 0.1433, 0.8567, 0.9325]], "relaxed_in": "r²SCAN+U (U = 1 eV on Np and 3 eV on W)", "starting_structure": "a calculated one from the Alexandria database"}, "values": {"neel_temperature_K": null}, "ground_state": {"method": "r²SCAN+U", "program": "dft", "energy_above_hull_meV_per_atom": 67, "magnetic_order": "antiferromagnetic"}, "notes_on_the_results": {"notes": ["Because of the f moments of Np, none of the figures below is given as a value.", "They are fitted to E = −Σ J e·e over pairs of unit vectors, so a positive J favours parallel spins. There are 2 couplings, out to 7.6 Å, which take in those of longer bonds. The fit misses the energies by 0.00 meV per spin, where those energies span 1.5 meV per spin. The spins are Np 3.0 μB, by the orders' net moments. Spin–orbit coupling is left out, and the functional describes the f moments of Np badly, so what follows may be far from the truth.", "The chief couplings in meV, each with the first atom's number of such neighbours and how their spins lie: Np–Np +0.05 (6 at 7.38 Å, parallel), −0.26 (6 at 7.58 Å, opposed).", "All of one atom's couplings add up to: Np +1.81 meV. In such a sum each counts as positive where it favours this order. In the model, parallel spins lie 1.5 meV per spin above this order, with the structure held.", "In the model this order is stable against every small turn, so no spiral, canting or other order lies lower.", "In a classical Monte Carlo (UppASD) it orders at 5.3 K, against 7.0 K in mean field. The Curie–Weiss temperature is −4.9 K for these classical spins.", "Magnons, by UppASD's linear spin-wave theory without anisotropy: their band is 1.3 meV wide, and long waves travel at 0.98 km/s in the fastest direction and 0.58 in the slowest.", "The remaining notes are on the crystal's structure and ground state.", "The spins lie 7.4 Å or more apart and hardly couple, so they would be paramagnetic at all but the lowest temperatures.", "The ground state's band edges weren't searched for again with spin–orbit coupling, so its gap with that may be too wide."]}, "run_times": {"this_property": ["r²SCAN+U single point, 6 runs (36 atoms, spin-polarised): from 19 s to 49 s (both of those: 18 k-points) on 16 vCPUs, summing to 3.2 min.", "UppASD, classical Heisenberg Monte Carlo temperature scan with the model's ground state and spin waves (2 spins and 12 couplings per cell, supercells of some thousands of spins): 24 s on 16 vCPUs (AMD EPYC).", "Together these used 58 vCPU-minutes."]}}